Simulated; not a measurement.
{"formula": "ZnMnGe2O6", "space_group": "C2/c", "property": "orbital make-up of the electronic states", "method": {"name": "r²SCAN+U (U = 1.7 eV on Mn), with Löwdin's projections of the states", "program": "our DFT code", "known_error": "In our tests on eleven compounds of Cr to Ni, VASP's U, which acts on other orbitals than our DFT code's, gave the d states 1 to 9 points more of the valence edge, in one made the lowest empty state another band's, and moved the d states' centre up by up to 0.4 eV and the anion's p down by up to 0.6 in the five where those were compared, while another choice of orbitals often changes a share by 10 to 60% of itself."}, "notes": ["Our DFT code projects the states on free atoms' orbitals, made orthogonal by Löwdin's method, and our own script averages over energy, so counts and shares are approximate.", "A shell's centre is the mean energy of the middle 80% of its filled states, over all its element's atoms, and its marks are the means around their 10% and 90% points. Its count includes its share of the bonds, so a formally empty shell has one too.", "What a shell has below the lowest energy that is counted, as in the 2s bands of N, O and F, is left out, so its count can be short.", "In our tests against measurement (in arXiv:1505.05245 and arXiv:2007.11150), r²SCAN put the d states of Zn and Cd 1.6 to 3.2 eV too high.", "Energies are from the valence-band top, and states are counted down to −12 eV, or −17 for Zn 3d and Ge 4s. A shell may have gaps between its marks, so its centre is a mean and needn't be a level. Weight in a distant band can pull a mark far out, and the centre too.", "The U lowers the filled states of the shell that it acts on and raises the empty ones, so these figures depend on its size.", "The shares of the highest filled and the lowest empty state are means over any states that are degenerate with them. Those within 0.3 eV can differ, since a flatter band nearby can outweigh that state.", "The remaining notes are on the crystal's structure and ground state.", "In our tests on oxides of divalent Mn or Ni, the gap in r²SCAN with a U was mostly too narrow, by up to 1.8 eV.", "r²SCAN+U can choose the wrong magnetic order, or give one to a crystal that really has none."], "caution": "Some of these results are doubtful; see the notes after them.", "values": {"filled_shells": {"Zn 3d": {"electrons_per_atom": 9.9, "centre_eV": -5.63, "lower_mark_eV": -6.6, "upper_mark_eV": -3.4}, "Mn 3d": {"electrons_per_atom": 5.2, "centre_eV": -2.31, "lower_mark_eV": -4.9, "upper_mark_eV": -0.4}, "Ge 4s": {"electrons_per_atom": 0.5, "centre_eV": -8.88, "lower_mark_eV": -10.0, "upper_mark_eV": -5.9}, "Ge 4p": {"electrons_per_atom": 1.0, "centre_eV": -5.68, "lower_mark_eV": -7.4, "upper_mark_eV": -3.3}, "O 2p": {"electrons_per_atom": 5.1, "centre_eV": -4.01, "lower_mark_eV": -7.3, "upper_mark_eV": -2.0}}, "shares_within_0.3_eV_of_the_valence_band_top_percent": {"Mn 3d": 53, "O 2p": 42, "Ge 4p": 1, "the rest": 3}, "shares_within_0.3_eV_of_the_conduction_band_bottom_percent": {"Ge 4s": 26, "O 2p": 10, "Ge 4p": 1, "Zn 3d": 1, "the rest": 62}, "shares_of_the_highest_filled_state_percent": {"Mn 3d": 52, "O 2p": 44, "Ge 4p": 1, "the rest": 2}, "shares_of_the_lowest_empty_state_percent": {"Ge 4s": 26, "O 2p": 7, "Zn 3d": 1, "the rest": 65}}, "structure": {"cell": {"a": 10.026, "b": 9.486, "c": 5.496, "beta": 109.52}, "sites": [["Zn", "4e", 0, 0.2334, 0.25], ["Mn", "4e", 0, 0.8974, 0.25], ["Ge", "8f", 0.1943, 0.4143, 0.7291], ["O", "8f", 0.1166, 0.2552, 0.6026], ["O", "8f", 0.1202, 0.0834, 0.1521], ["O", "8f", 0.136, 0.4526, 0.992]], "relaxed_in": "r²SCAN+U (U = 1.7 eV on Mn)", "starting_structure": "a calculated one from the Materials Project"}, "ground_state": {"method": "r²SCAN+U", "program": "our DFT code", "energy_above_hull_meV_per_atom": 21, "magnetic_order": "antiferromagnetic"}, "notes_on_the_results": {"notes": ["The rest of the states lies in shells that aren't named, such as most elements' outer s, or in no orbital, as between the atoms. At the conduction-band bottom it is so large that the named shells are a poor description. Most metals' empty p shells aren't projected on, so their neighbours' counts and shares take in part of that weight."]}, "run_times": {"this_property": ["Our DFT code, r²SCAN+U single point with density of states (40 atoms, 45 k-points, 396-point k-mesh for the density of states, spin-polarised): 4.2 min on 16 vCPUs (AMD EPYC)."]}}